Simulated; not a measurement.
{"formula": "AgMo6S8", "space_group": "R-3", "property": "electric field gradients and quadrupole couplings", "method": {"name": "r²SCAN", "program": "dft", "known_error": "In our tests on 74 crystals, 83 quadrupole couplings of various elements lay typically 10% from the measured ones, and within 25% four times in five, though small ones can be far off."}, "notes": ["The gradients are for atoms at rest. Vzz is the tensor's principal value of largest size. A coupling is the size of eQVzz/h, for the isotope's tabulated quadrupole moment Q (Stone, IAEA, INDC(NDS)-0833, 2021). A site's number counts its element's sites in the structure's order."], "caution": "Some of these results are doubtful; see the notes after them.", "values": {"sites": {"Ag": {"Vzz_1e21_V_per_m2": -14.6, "asymmetry": 0.0}, "Mo": {"Vzz_1e21_V_per_m2": 2.19, "asymmetry": 0.57, "isotope": "95Mo", "quadrupole_coupling_size_MHz": 1.16, "highest_NQR_line_MHz": 0.331}, "S1": {"Vzz_1e21_V_per_m2": 3.37, "asymmetry": 0.0, "Vzz_axis": "along c (towards a neighbouring Ag)", "isotope": "33S", "quadrupole_coupling_size_MHz": 5.66, "highest_NQR_line_MHz": 2.83}, "S2": {"Vzz_1e21_V_per_m2": -4.35, "asymmetry": 0.58, "Vzz_axis": "at 50° to its shortest bond (to Mo)", "isotope": "33S", "quadrupole_coupling_size_MHz": 7.3, "highest_NQR_line_MHz": 3.85}}}, "structure": {"cell": {"a": 9.369, "c": 10.827}, "sites": [["Ag", "3a", 0, 0, 0], ["Mo", "18f", 0.0136, 0.1728, 0.3929], ["S", "6c", 0, 0, 0.2223], ["S", "18f", 0.0192, 0.3821, 0.2514]], "relaxed_in": "r²SCAN", "starting_structure": "a calculated one from the Materials Project"}, "ground_state": {"method": "r²SCAN", "program": "dft", "energy_above_hull_meV_per_atom": 31, "magnetic_order": "none"}, "notes_on_the_results": {"notes": ["By Löwdin's projections, S1's p orbital along the axis of Vzz holds 1.49 electrons, and the two across it 1.53 each on average; S2's p orbital along the axis of Vzz holds 1.55 electrons, and the two across it 1.46 each on average. These counts move charge from anions to cations, so they compare only between sites with like neighbours, and to about 0.03 electron. So small an imbalance says little about the gradient.", "At Ag and Mo, a coarser mesh of k-points may change the gradient by up to a quarter, or by 0.04 × 10²¹ V/m² where it is small."]}, "run_times": {"this_property": ["r²SCAN single point with electric field gradients, 2 runs (15 atoms): 6 s (324 k-points) and 9 s (686 k-points) on 16 vCPUs (AMD EPYC).", "r²SCAN single point (15 atoms, 324 k-points): 22 s on 16 vCPUs (Intel Xeon).", "Together these used 9.9 vCPU-minutes."]}}